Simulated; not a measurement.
{"material": "amorphous GeO₂", "defect": "Cl in place of O", "method": "These results are calculated by density functional theory, in the hybrid HSE06 unless a key names another functional. The film is modelled by 6 periodic cells, with no surface, which were chosen from 11 for a low energy and a wide gap. First the learned potential PET-MAD-S 1.6 quenched them from the melt at about 60 K/ps, with springs to keep hot anions from pairing. r²SCAN then aged each by keeping whichever of over 100 local disturbances lowered it, and r²SCAN+rVV10 relaxed it to zero stress. Plain r²SCAN then relaxed its atoms once more. Each site is a random O atom of a cell. The film only relaxes about the defect, and isn't melted or annealed with it, so an impurity that was there during growth may be bonded otherwise. Our plane-wave PAW DFT code relaxed each charge at fixed volume and spin, first in r²SCAN (500 eV) from distorted starts and from the neighbouring charges' structures, and then in HSE06 (450 eV) from the best of those, at the k-point (¼, ¼, ¼), with Γ too for the band edges. Spin–orbit coupling and zero-point motion are left out. Charged cells have Kumagai and Oba's correction, and vertical levels that of Gake et al., both in our own code, with the film's dielectric constants from perturbation theory in r²SCAN, at Γ in one to three of its cells.", "known_error": "In our tests, mostly on vacancies, H and main-group guests in oxides and nitrides, a site's thermodynamic level in HSE06 moved by 0.05 eV in VASP at the same structures (root mean square), by 0.2 in a cell four times as large, and by 0.2 with 60% more starts, which moved a mean of six sites by 0.1. Most hardly moved, and a few by 1 eV or more. Those starts moved HSE06's vertical levels by 0.4 eV, and formation energies in both HSE06 and r²SCAN by 0.2, apart from two sites in Si₃N₄. Where we compared them, HSE06's gaps of such cells lay from about 1.5 eV under measured ones (SiO₂ and AlN) to about 1 over (Nb₂O₅), so whether a level near an edge is in a real film's gap isn't settled.", "check_against_measurements": "In HSE06, eleven vertical levels in amorphous oxides were 0.9 eV from measured absorption, photoemission and detrapping energies (root mean square), which misses our bar of 0.6, though an absorption also has the attraction that these leave out. The error in a change was 1.2 eV, against 2.1 for predicting none. HSE06's thermodynamic levels in two silicate glasses failed against redox potentials in melts: under 80% of pairs were in order, and changes were worse than predicting none. A melt compensates each charge and these cells don't, and the errors follow the defect's charge, by about 1 eV for each unit.", "definitions": "A level is the Fermi level at which two relaxed charges are equal in energy, whatever barrier lies between them. A vertical level keeps the atoms of its first charge, and has no attraction between electron and hole. Each method's edges are its own highest filled and lowest empty levels of the same cell with nothing added. They can be tail states, and they and the film's own traps can lie on the miscoordinated atoms that a fast quench leaves. U is the level at which a charge gains an electron less that at which it loses one. It is given only at sites where every carrier is on or beside the defect, so its mean needn't be the difference of the mean levels. A carrier counts as spread if under about half of it lies in a sphere of 15 atoms' volume. So small a cell can't hold a shallow, hydrogen-like state. A state with no unpaired electron is spin-restricted. Each method has its own state of each charge, which is the lowest that it found, except that one with a spread carrier has to be 0.7 eV lower to count, and one with a carrier trapped elsewhere 0.5 eV. Charges that weren't tried can be lower, as the film itself can trap further carriers. A bond is any contact within 0.45 Å of the covalent radii's sum that no third atom bridges at over 80°. Formation energies have the Fermi level at the method's own valence edge, and exchange atoms with Cl₂ molecules and O₂ molecules. They leave out what the glass itself gained, where undoing the defect shows a gain. An atom's spin or share is that in its Voronoi cell.", "charges_tried": ["+1", "0", "−1"], "site": "5 of 6", "place_angstrom": [7.95, 9.15, 8.67], "bonds_of_the_O_that_was_there_in_r2scan": "Ge at 1.75, Ge at 1.76 Å", "the_host_cells_atoms_by_number_of_bonds_in_r2scan": {"Ge": {"4": 36}, "O": {"2": 72}}, "structure_before_relaxing_made_from_the_r2scan_host": {"lattice_angstrom": [[12.326, -0.205, -0.277], [-0.206, 11.805, -0.128], [-0.279, -0.127, 11.4]], "positions_angstrom": {"Ge1": [4.34, 6.1, 3.84], "Ge2": [3.3, 0.14, 9.24], "Ge3": [2.19, 4.35, 8.9], "Ge4": [5.08, 2.06, 2.57], "Ge5": [4.16, 5.97, 7.0], "Ge6": [8.89, 7.92, 3.61], "Ge7": [11.45, 9.47, 8.55], "Ge8": [5.05, 1.23, 6.77], "Ge9": [4.36, 2.43, 10.8], "Ge10": [7.1, 5.72, 4.65], "Ge11": [1.97, 9.57, 7.82], "Ge12": [6.59, 3.94, 7.17], "Ge13": [1.63, 4.59, 3.51], "Ge14": [11.07, 9.94, 3.8], "Ge15": [8.91, 7.89, 9.43], "Ge16": [0.25, 2.47, 1.56], "Ge17": [8.96, 4.91, 8.85], "Ge18": [4.72, 11.15, 3.91], "Ge19": [4.97, 8.71, 7.75], "Ge20": [1.49, 6.27, 11.2], "Ge21": [6.52, 8.93, 5.05], "Ge22": [4.21, 7.78, 1.2], "Ge23": [-0.07, 11.8, -0.16], "Ge24": [9.91, 2.14, 8.42], "Ge25": [1.78, 11.07, 4.94], "Ge26": [0.57, 1.84, 8.25], "Ge27": [-0.16, 6.57, 2.27], "Ge28": [1.33, 9.04, 0.97], "Ge29": [6.85, 10.15, 9.62], "Ge30": [10.08, 4.5, 0.68], "Ge31": [7.22, 1.48, 10.13], "Ge32": [10.77, -0.15, 6.56], "Ge33": [2.85, 2.35, 4.96], "Ge34": [10.52, 0.23, 1.87], "Ge35": [8.05, 2.21, 1.78], "Ge36": [7.4, 8.48, 0.58], "O37": [3.23, 10.33, 4.32], "O38": [3.37, 3.57, 9.93], "O39": [3.03, 5.42, 2.92], "O40": [0.95, 1.52, 0.26], "O41": [9.11, 6.57, 8.31], "O42": [0.83, 5.72, 1.1], "O43": [0.9, 7.92, 10.92], "O44": [11.26, 3.22, 0.68], "O45": [4.82, 0.31, 2.57], "O46": [10.51, 10.1, 7.22], "O47": [8.13, 7.38, 10.91], "O48": [8.25, 8.95, 4.89], "O49": [11.92, 1.11, 2.44], "O50": [7.26, 4.5, 8.68], "O51": [7.61, 4.64, 5.91], "O52": [4.96, 4.43, 6.87], "O53": [0.27, 5.69, 3.72], "O54": [1.84, 3.76, 5.03], "O55": [7.19, -0.01, 9.24], "O56": [3.48, 6.52, 0.2], "O57": [4.59, 0.12, 8.04], "O58": [5.86, 2.55, 9.88], "O59": [3.05, 9.11, 1.33], "O60": [0.45, 8.76, 8.11], "O61": [2.81, 5.73, 8.04], "O62": [5.49, 0.42, 5.3], "O63": [8.57, 6.21, 3.86], "O64": [5.26, 9.51, 9.26], "O65": [1.95, 0.91, 4.52], "O66": [11.51, 1.82, 9.05], "O67": [6.77, 2.4, 2.94], "O68": [8.04, 8.41, 2.18], "O69": [6.19, 7.2, 5.11], "O70": [1.93, 1.17, 9.05], "O71": [0.47, 10.14, 4.3], "O72": [5.85, 9.59, 6.51], "O73": [3.6, 6.4, 5.4], "O74": [4.69, 7.49, 2.85], "O75": [10.52, 8.55, 9.69], "O76": [5.76, 5.04, 3.75], "O77": [10.76, 0.04, 0.12], "O78": [9.85, 3.79, 7.83], "O79": [0.74, 10.65, 0.89], "O80": [4.7, 2.92, 1.1], "O81": [6.48, 2.19, 7.13], "O82": [3.96, 0.72, 10.73], "O83": [5.35, 7.01, 7.78], "O84": [0.32, 8.25, 2.21], "O85": [8.77, 2.19, 9.74], "O86": [7.5, 10.12, -0.07], "O87": [5.73, 8.04, 0.39], "O88": [-0.04, 0.96, 6.87], "O89": [5.91, 9.89, 3.72], "O90": [9.18, 1.11, 2.51], "O91": [10.6, 8.24, 3.83], "O92": [9.54, 0.94, 7.18], "O93": [7.43, 1.29, 0.43], "O94": [2.52, 10.31, 9.31], "O95": [3.27, 8.54, 7.31], "O96": [9.59, 4.95, 10.46], "O97": [1.19, 3.42, 7.83], "O98": [1.78, 10.89, 6.68], "O99": [1.07, 5.17, 9.96], "O100": [1.54, 3.29, 2.34], "O101": [10.51, 5.95, 1.6], "O102": [3.54, 2.09, 6.54], "O103": [10.4, 10.38, 2.26], "O104": [-0.26, 11.12, 9.6], "O105": [10.32, 11.2, 4.77], "O106": [8.61, 3.82, 1.36], "O107": [4.12, 2.75, 3.84], "Cl108": [7.95, 9.15, 8.67]}}, "gap_in_hse06_ev": 5.19, "gap_in_r2scan_ev": 3.9, "levels": [{"charges": "+1/0", "above_valence_edge_in_hse06_ev": 3.83, "below_conduction_edge_in_hse06_ev": 1.37, "above_valence_edge_in_r2scan_ev": 2.82, "notes_on_hse06": ["Here a carrier lies mainly on the film's atoms beyond the defect's first neighbours at charge 0, in a trap that the film has anyway or that the defect made."]}, {"charges": "0/−1", "above_valence_edge_in_hse06_ev": 4.09, "below_conduction_edge_in_hse06_ev": 1.1, "above_valence_edge_in_r2scan_ev": 3.14, "notes_on_hse06": ["Here a carrier lies mainly on the film's atoms beyond the defect's first neighbours at charge 0 and −1, in a trap that the film has anyway or that the defect made."]}], "states_in_hse06": [{"charge": "+1", "unpaired_electrons": 0, "lowest_of_the_charges_tried_at_fermi_levels": "below 3.83 eV", "formation_energy_in_hse06_ev": -0.61, "formation_energy_in_r2scan_ev": 0.16, "correction_included_in_hse06_ev": 0.38, "bonds_of_the_added_Cl": "Ge at 2.28, Ge at 2.28 Å", "other_minima": [{"uncorrected_energy_over_this_in_hse06_ev": 0.14, "unpaired_electrons": 0}], "unpaired_electrons_tried_in_either_method": [0], "starts": {"HSE06": 2, "r²SCAN": 11}, "largest_force_ev_per_angstrom": 0.015, "relaxed_positions_of_atoms_that_moved_over_0.15_angstrom": {"Ge7": [11.57, 9.43, 8.64], "Ge15": [9.11, 7.69, 9.51], "Ge29": [6.66, 10.31, 9.67], "Ge31": [7.16, 1.62, 10.15], "O41": [9.28, 6.47, 8.32], "O46": [10.67, 10.07, 7.3], "O47": [8.02, 7.4, 10.8], "O55": [7.02, 0.11, 9.26], "O58": [5.83, 2.71, 9.93], "O68": [8.16, 8.45, 2.07], "O92": [9.54, 0.8, 7.29], "O99": [1.05, 5.33, 9.91], "O104": [-0.17, 11.05, 9.73], "Cl108": [8.1, 9.29, 8.24]}}, {"charge": "0", "unpaired_electrons": 1, "carriers": "some trapped elsewhere in the film", "lowest_of_the_charges_tried_at_fermi_levels": "above 3.83 eV and below 4.09 eV", "formation_energy_in_hse06_ev": 3.21, "formation_energy_in_r2scan_ev": 2.98, "bonds_of_the_added_Cl": "Ge at 2.10 Å", "atoms_with_most_spin": [{"atom": "Ge29", "spin": 0.56, "from_the_added_atom_angstrom": 3.4, "bonds": "O at 1.77, O at 1.78, O at 1.78 Å"}, {"atom": "O86", "spin": 0.12, "from_the_added_atom_angstrom": 3.4, "bonds": "Ge at 1.74, Ge at 1.78 Å"}, {"atom": "O55", "spin": 0.12, "from_the_added_atom_angstrom": 3.2, "bonds": "Ge at 1.73, Ge at 1.78 Å"}], "other_minima": [{"uncorrected_energy_over_this_in_hse06_ev": 0.12, "unpaired_electrons": 1}], "unpaired_electrons_tried_in_either_method": [1], "starts": {"HSE06": 3, "r²SCAN": 20}, "largest_force_ev_per_angstrom": 0.036, "relaxed_positions_of_atoms_that_moved_over_0.15_angstrom": {"Ge15": [9.03, 7.82, 9.32], "Ge29": [5.92, 10.61, 10.36], "O38": [3.23, 3.64, 9.99], "O41": [9.33, 6.44, 8.3], "O46": [10.8, 10.08, 7.18], "O47": [8.1, 7.39, 10.72], "O48": [8.21, 8.97, 4.73], "O55": [6.9, 0.01, 9.44], "O58": [5.81, 2.72, 9.91], "O60": [0.58, 8.71, 8.2], "O64": [5.32, 9.33, 9.29], "O68": [8.16, 8.21, 2.02], "O92": [9.53, 0.8, 7.26], "O93": [7.33, 1.44, 0.46], "O99": [1.03, 5.34, 9.9], "O106": [8.68, 3.81, 1.5], "Cl108": [8.08, 9.25, 8.09]}}, {"charge": "−1", "unpaired_electrons": 0, "carriers": "some trapped elsewhere in the film", "lowest_of_the_charges_tried_at_fermi_levels": "above 4.09 eV", "formation_energy_in_hse06_ev": 7.31, "formation_energy_in_r2scan_ev": 6.12, "correction_included_in_hse06_ev": 0.32, "bonds_of_the_added_Cl": "Ge at 2.11 Å", "trapped_pairs": [{"what": "a pair of electrons", "mainly_on": [{"atom": "Ge15", "share": 0.48, "from_the_added_atom_angstrom": 3.4, "bonds": "O at 1.85, O at 1.90, O at 1.94 Å"}, {"atom": "O47", "share": 0.14, "from_the_added_atom_angstrom": 4.7, "bonds": "Ge at 1.71, Ge at 1.94 Å"}, {"atom": "O41", "share": 0.11, "from_the_added_atom_angstrom": 5.0, "bonds": "Ge at 1.69, Ge at 1.85 Å"}, {"atom": "O75", "share": 0.11, "from_the_added_atom_angstrom": 3.6, "bonds": "Ge at 1.69, Ge at 1.90 Å"}]}], "unpaired_electrons_tried_in_either_method": [0, 2], "starts": {"HSE06": 1, "r²SCAN": 26}, "largest_force_ev_per_angstrom": 0.029, "relaxed_positions_of_atoms_that_moved_over_0.15_angstrom": {"Ge2": [3.19, 0.28, 9.21], "Ge3": [2.07, 4.4, 8.99], "Ge5": [4.16, 5.65, 6.83], "Ge9": [4.06, 2.56, 10.94], "Ge10": [7.17, 5.64, 4.54], "Ge12": [6.8, 3.91, 6.97], "Ge13": [1.68, 4.49, 3.35], "Ge15": [8.64, 7.77, 9.25], "Ge16": [0.18, 2.51, 1.4], "Ge17": [8.87, 4.73, 9.11], "Ge19": [4.8, 8.46, 7.84], "Ge20": [1.76, 6.65, 11.03], "Ge21": [6.46, 8.77, 5.13], "Ge22": [4.32, 8.05, 1.34], "Ge24": [9.62, 1.86, 8.4], "Ge26": [0.33, 1.91, 8.4], "Ge27": [-0.02, 6.53, 1.93], "Ge28": [1.42, 9.22, 1.07], "Ge29": [6.59, 10.31, 9.73], "Ge31": [6.82, 1.61, 10.31], "Ge32": [10.82, -0.02, 6.42], "Ge35": [8.13, 2.26, 2.04], "Ge36": [7.59, 8.48, 0.58], "O38": [2.93, 3.75, 10.37], "O39": [3.11, 5.3, 2.81], "O40": [0.85, 1.52, 0.13], "O41": [9.61, 6.24, 8.89], "O42": [1.0, 5.85, 0.68], "O43": [1.12, 8.28, 10.92], "O44": [11.44, 3.46, 0.39], "O45": [4.94, 0.29, 2.67], "O46": [10.62, 10.26, 7.12], "O47": [8.11, 7.18, 11.02], "O48": [8.19, 8.86, 5.01], "O49": [11.65, 1.35, 2.3], "O50": [7.22, 4.61, 8.49], "O51": [7.85, 4.49, 5.67], "O52": [5.32, 4.48, 6.3], "O53": [0.33, 5.59, 3.37], "O54": [1.78, 3.69, 4.9], "O55": [6.13, 0.02, 10.37], "O56": [3.67, 6.85, 0.24], "O57": [4.58, 0.25, 8.12], "O58": [5.48, 2.67, 9.88], "O59": [3.1, 9.31, 1.54], "O61": [2.97, 4.64, 7.55], "O63": [8.55, 6.3, 3.7], "O64": [5.28, 9.21, 9.33], "O66": [11.18, 1.39, 9.05], "O67": [6.8, 2.38, 3.16], "O68": [8.23, 8.67, 2.19], "O69": [6.25, 7.02, 5.19], "O70": [1.93, 1.37, 8.71], "O72": [5.59, 9.29, 6.53], "O75": [10.27, 8.7, 9.58], "O76": [5.86, 5.07, 3.54], "O78": [9.67, 3.55, 8.08], "O79": [0.75, 10.8, 1.0], "O82": [3.52, 0.91, 10.79], "O83": [5.01, 6.73, 7.91], "O85": [8.37, 1.58, 9.56], "O86": [7.84, 9.99, -0.3], "O87": [5.83, 8.53, 0.68], "O88": [-0.09, 1.23, 6.84], "O90": [8.9, 0.72, 2.28], "O92": [9.47, 1.0, 6.88], "O93": [7.32, 2.25, 0.53], "O95": [3.08, 8.44, 7.47], "O96": [8.76, 4.25, 10.79], "O97": [0.58, 3.63, 8.54], "O99": [1.67, 6.03, 9.44], "O100": [1.54, 3.21, 2.18], "O101": [10.62, 6.01, 1.29], "O103": [10.6, 10.36, 2.19], "O105": [10.49, 11.3, 4.64], "O106": [9.18, 3.65, 2.12], "Cl108": [7.72, 10.73, 7.99]}}]}